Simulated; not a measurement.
{"formula": "AuCr4S8", "space_group": "F-43m", "property": "band gap", "method": {"name": "HSE06, without phonons or spin–orbit coupling", "program": "dft", "known_error": "In our tests HSE06 left no gap in two magnets that are measured to have one of about 1 eV or more."}, "notes": ["The calculation keeps the crystal's symmetry, so it could miss a gap that needs orbitals or charges to order, or atoms to pair.", "The remaining notes are on the crystal's structure and ground state.", "Without a U, r²SCAN can turn an insulating sulfide or selenide with moments into a metal, as r²SCAN did GaV₄S₈ in our tests, though most such metals had no gap in HSE06 either.", "r²SCAN can give a metal moments that are too large, or that the real one lacks, and can choose the wrong order."], "structure": {"cell": {"a": 9.9}, "sites": [["Au", "4a", 0, 0, 0], ["Cr", "16e", 0.3817, 0.3817, 0.3817], ["S", "16e", 0.1388, 0.1388, 0.1388], ["S", "16e", 0.6188, 0.6188, 0.6188]], "relaxed_in": "r²SCAN", "starting_structure": "a guess, made by putting other elements into a known structure and scaling its cell"}, "values": {"band_gap_eV": 0.0}, "ground_state": {"method": "r²SCAN", "program": "dft", "energy_above_hull_meV_per_atom": 90, "band_gap_eV": 0.0, "band_gap_with_spin_orbit_eV": 0.0, "magnetic_order": "ferromagnetic"}, "notes_on_the_results": {"notes": ["It isn't counted as a half-metal in HSE06: the minority spin has a gap of 1.90 eV, but the Fermi level lies at or beyond its lower edge."]}, "run_times": {"this_property": ["HSE06 single point with band energies, 2 runs (13 atoms, 4×4×4 k-mesh, bands at 4 k-points, spin-polarised): 71 s each on 16 vCPUs (AMD EPYC).", "PBEsol+U single point, 6 runs (13 atoms, 2×2×2 k-mesh, spin-polarised): 6 to 9 s each on 4 vCPUs (AMD EPYC), summing to 43 s.", "PBEsol+U search for the lowest filling of the orbitals (13 atoms, 2×2×2 k-mesh, spin-polarised, light settings): 5 s on 4 vCPUs (AMD EPYC).", "Together these used 41 vCPU-minutes."]}}